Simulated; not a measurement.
{"formula": "Cu4TiSe4", "space_group": "I-42m", "property": "Seebeck coefficient against doping and temperature", "of": {"carriers": "electrons"}, "method": {"name": "Boltzmann equation at a constant relaxation time, on HSE06's bands with spin–orbit coupling, as our own script fitted them to its levels and r²SCAN's", "program": "The DFT code and BoltzTraP2 26.3.1", "known_error": "In our only tests with gaps over 1 eV in r²SCAN, on three oxides and TiCoSb, whose gaps reach 2.2 eV, it fell short of all 14 measured coefficients, typically by a third."}, "notes": ["BoltzTraP2 interpolated the bands from 158 k-points that symmetry leaves distinct, and misses further points near the edges by about 3 meV.", "Each mass is that of one parabolic band with as many electrons and the same conductivity or Seebeck coefficient.", "The values without an axis are for grains of all orientations side by side.", "While one sign of carrier conducts, the coefficient depends on how the relaxation time changes with energy, and not on its length. The second set of values has scattering in proportion to the density of states, which in doped crystals missed measurements by more, nearly always falling short, and sometimes had the wrong sign.", "Doping only moves the Fermi level in the static crystal's bands, which is crude at 10²¹ per cm³. Phonon drag and polarons are left out, and whether the crystal can be so doped or so heated isn't calculated.", "The remaining notes are on the crystal's structure and ground state.", "r²SCAN puts Cu's and Ag's filled d levels too high, so such a compound's gap is typically 0.6 to 1.1 eV too narrow, and can close."], "caution": "Some of these results are doubtful; see the notes after them.", "structure": {"cell": {"a": 5.627, "c": 11.209}, "sites": [["Cu", "4c", 0, 0.5, 0], ["Cu", "4e", 0, 0, 0.2472], ["Ti", "2a", 0, 0, 0], ["Se", "8i", 0.2506, 0.2506, 0.375]], "relaxed_in": "r²SCAN", "starting_structure": "a calculated one, made by putting other elements into a structure from the Materials Project or the Crystallography Open Database and relaxing it with the learned potential PET-OMat"}, "values": {"net_doping_per_cm3": [1e+18, 1e+19, 1e+20, 1e+21], "seebeck_coefficient_microvolt_per_K": {"300 K": [-595, -397, -207, -66], "600 K": [-695, -497, -302, -136], "900 K": [-763, -565, -368, -187]}, "seebeck_coefficient_with_scattering_by_density_of_states_microvolt_per_K": {"300 K": [-528, -332, -147, -21], "600 K": [-624, -426, -232, -61], "900 K": [-685, -487, -290, -106]}, "seebeck_coefficient_by_axis_microvolt_per_K": {"a": {"300 K": [-592, -394, -203, -70], "600 K": [-696, -498, -304, -141], "900 K": [-766, -568, -372, -192]}, "c": {"300 K": [-599, -401, -212, -61], "600 K": [-694, -496, -300, -128], "900 K": [-758, -560, -363, -180]}}, "conductivity_over_relaxation_time_1e18_per_ohm_m_s": {"300 K": [0.027, 0.27, 2.5, 17], "600 K": [0.019, 0.19, 1.8, 14], "900 K": [0.014, 0.14, 1.4, 12]}, "conductivity_over_relaxation_time_by_axis_1e18_per_ohm_m_s": {"a": {"300 K": [0.024, 0.24, 2.2, 14], "600 K": [0.017, 0.17, 1.6, 13], "900 K": [0.012, 0.12, 1.2, 10]}, "c": {"300 K": [0.033, 0.33, 3.1, 22], "600 K": [0.024, 0.24, 2.3, 18], "900 K": [0.017, 0.17, 1.7, 14]}}, "fermi_level_above_the_conduction_band_bottom_eV": {"300 K": [-0.11, -0.05, 0.01, 0.13], "600 K": [-0.3, -0.18, -0.05, 0.1], "900 K": [-0.51, -0.33, -0.15, 0.05]}, "conductivity_mass_in_electron_masses": {"300 K": [1.1, 1.1, 1.1, 1.7], "600 K": [1.5, 1.5, 1.5, 2.0], "900 K": [2.0, 2.0, 2.1, 2.4]}, "seebeck_mass_in_electron_masses": {"300 K": [2.2, 2.2, 2.2, 2.3], "600 K": [2.4, 2.4, 2.4, 2.6], "900 K": [2.7, 2.7, 2.7, 2.9]}, "highest_power_factor_over_relaxation_time_1e10_W_per_m_K2_s": {"300 K": 12, "600 K": 27, "900 K": 41}, "doping_at_that_power_factor_per_cm3": {"300 K": 2e+20, "600 K": 8e+20, "900 K": 1e+21}, "seebeck_coefficient_at_that_power_factor_microvolt_per_K": {"300 K": -161, "600 K": -149, "900 K": -187}, "gap_of_these_bands_eV": 2.05}, "ground_state": {"method": "r²SCAN", "program": "dft", "energy_above_hull_meV_per_atom": 0, "magnetic_order": "none"}, "notes_on_the_results": {"notes": ["The bands are r²SCAN's, corrected by a fit to HSE06's own levels at 36 k-points. Near the edges the fit misses a point that is left out of it by about 7 meV, on average.", "The bands have a gap of 2.05 eV, against a gap of 1.40 eV in r²SCAN with spin–orbit coupling.", "Within 0.3 eV of their bottom, the conduction bands have minima at a point near k = (0.18, 0.18, 1) (4 valleys), at the zone-boundary point k = (0, 0, 1) (one valley, in one spin–orbit branch, 0.07 eV higher), at a point near k = (0.21, 0, 0.99) (4 valleys, 0.16 eV higher) and at a point near k = (0.22, 0.22, 0) (4 valleys, in one spin–orbit branch, 0.27 eV higher). Here k is in the reciprocal axes of the conventional cell. Valleys with a barrier of under 15 meV between them count as one. Where the coupling parts the spins, a valley that is named for a point may lie beside it.", "The highest power factor is sought among the dopings of 10¹⁷ to 10²¹ per cm³ that give the coefficient the carriers' own sign, and leave the Fermi level within 0.5 eV of the gap. At 900 K it is still rising at one of those limits."]}, "run_times": {"this_property": ["r²SCAN+SOC single point with band energies, 6 runs (9 atoms, 75 k-points): from 11 s (bands at 12 k-points) to 33 s (bands at 80 k-points) on 16 vCPUs (AMD EPYC), summing to 2.0 min.", "r²SCAN+SOC single point with band energies (9 atoms, 75 k-points, bands at 6 k-points): 30 s on 4 vCPUs (AMD EPYC).", "Gaussian-process model of a hybrid's correction to the bands, 3 runs: 2 s each on 4 vCPUs (AMD EPYC), summing to 6 s.", "HSE06+SOC single point with band energies, 3 runs (9 atoms, 3×3×3 k-mesh, light settings): from 1.9 min (bands at 9 k-points) to 2.9 min (bands at 12 k-points) on 16 vCPUs (AMD EPYC), summing to 7.1 min.", "BoltzTraP2, band interpolation and Boltzmann transport (9 atoms, 20 bands, 158 irreducible k-points): 8 s on 4 vCPUs (AMD EPYC).", "BoltzTraP2, band interpolation and search for valleys (9 atoms, 20 bands, 158 irreducible k-points): 3 s on 4 vCPUs (AMD EPYC).", "Together these used 2.5 vCPU-hours."]}}